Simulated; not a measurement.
{"formula": "Ca8Fe5Al3O20", "space_group": "P1", "property": "Bader charges", "method": {"name": "r²SCAN+U (U = 2.5 eV on Fe), with Bader's analysis of the density", "program": "our DFT code", "known_error": "In our tests on over 100 crystals, our DFT code's and VASP's mean charges of an element differed by 0.01 e in the median, and by about 0.3 e at most, in perchlorates, where our DFT code's match a calculation with all the electrons."}, "notes": ["Sites are numbered by element in the order of the structure's list, and are given only where an element's atoms differ by 0.05 e or more.", "A Bader charge is not an oxidation state: in a salt it's usually smaller, and in an alloy it also counts how the atoms share the space.", "Our own script averages the atoms' charges, and gives any maximum of the density on a bond between two like atoms of a non-metal or metalloid to those atoms.", "The remaining notes are on the crystal's structure and ground state.", "In our tests on oxides, the gap in r²SCAN with a U missed measured ones by 0.5 eV on average, and was about as often too wide as too narrow.", "r²SCAN+U can choose the wrong magnetic order, or give one to a crystal that really has none."], "values": {"mean_charges_e": {"Ca": 1.58, "Fe": 1.78, "Al": 2.59, "O": -1.47}, "charges_of_unlike_sites_e": {"Fe1": 1.76, "Fe2": 1.76, "Fe3": 1.75, "Fe4": 1.76, "Fe5": 1.9, "O1": -1.64, "O2": -1.63, "O3": -1.51, "O4": -1.52, "O5": -1.44, "O6": -1.44, "O7": -1.34, "O8": -1.35, "O9": -1.34, "O10": -1.34, "O11": -1.45, "O12": -1.44, "O13": -1.51, "O14": -1.51, "O15": -1.63, "O16": -1.64, "O17": -1.45, "O18": -1.35, "O19": -1.35, "O20": -1.45}, "mean_basin_volumes_Å3": {"Ca": 11.4, "Fe": 9.5, "Al": 3.2, "O": 14.0}}, "structure": {"cell": {"a": 5.428, "b": 8.341, "c": 10.579, "alpha": 108.48, "beta": 90.01, "gamma": 108.91}, "sites": [["Ca", "1a", 0, 0, 0], ["Ca", "1a", 0.0006, 0.9999, 0.4967], ["Ca", "1a", 0.2901, 0.5787, 0.1437], ["Ca", "1a", 0.2916, 0.5797, 0.6435], ["Ca", "1a", 0.5425, 0.9992, 0.7483], ["Ca", "1a", 0.5445, 1.0004, 0.2492], ["Ca", "1a", 0.8333, 0.5791, 0.3905], ["Ca", "1a", 0.8347, 0.5789, 0.8957], ["Fe", "1a", 0.231, 0.2893, 0.2971], ["Fe", "1a", 0.2341, 0.2934, 0.799], ["Fe", "1a", 0.6006, 0.2864, 0.5463], ["Fe", "1a", 0.603, 0.2889, 0.048], ["Fe", "1a", 0.917, 0.7891, 0.7001], ["Al", "1a", 0.4168, 0.789, 0.4457], ["Al", "1a", 0.4175, 0.79, 0.9541], ["Al", "1a", 0.9173, 0.7899, 0.1995], ["O", "1a", 0.1749, 0.8104, 0.081], ["O", "1a", 0.1784, 0.8092, 0.328], ["O", "1a", 0.1835, 0.8117, 0.5754], ["O", "1a", 0.19, 0.8136, 0.835], ["O", "1a", 0.225, 0.519, 0.3862], ["O", "1a", 0.2285, 0.521, 0.8941], ["O", "1a", 0.2794, 0.2889, 0.118], ["O", "1a", 0.2795, 0.2896, 0.6185], ["O", "1a", 0.5551, 0.2911, 0.3683], ["O", "1a", 0.5546, 0.2884, 0.8686], ["O", "1a", 0.6064, 0.0571, 0.5207], ["O", "1a", 0.6089, 0.061, 0.0293], ["O", "1a", 0.6453, 0.7665, 0.8233], ["O", "1a", 0.6498, 0.7653, 0.5638], ["O", "1a", 0.6551, 0.7689, 0.3178], ["O", "1a", 0.6605, 0.7703, 0.071], ["O", "1a", 0.8354, 0.5198, 0.139], ["O", "1a", 0.8408, 0.509, 0.6419], ["O", "1a", 0.9937, 0.0694, 0.7802], ["O", "1a", 0.9989, 0.0595, 0.2755]], "relaxed_in": "r²SCAN+U (U = 2.5 eV on Fe)", "starting_structure": "a calculated one from the Materials Project"}, "ground_state": {"method": "r²SCAN+U", "program": "our DFT code", "energy_above_hull_meV_per_atom": 13, "magnetic_order": "antiferromagnetic"}, "run_times": {"this_property": ["Our DFT code, r²SCAN+U single point with Bader charges (72 atoms, 60 k-points, spin-polarised): 14 min on 16 vCPUs (AMD EPYC)."]}}